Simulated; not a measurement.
{"conductor": "Rh (fcc)", "boundary": "Σ9 (114)[1-10] symmetric tilt boundary", "disorientation_deg": 38.9, "guest": "H", "series": ["The resistance that guests add to the Σ9 (114)[1-10] symmetric tilt boundary of Rh (fcc)", "The resistance that H adds to conductors' grain boundaries"], "method": "Landauer transmission at zero bias between two semi-infinite perfect crystals, from plane-wave PAW DFT in our DFT code, in r²SCAN, PBEsol and LAK (the meta-GGA of Lebeda, Aschebrock and Kümmel), all on one structure. The junction's potential comes from a slab of 121 atoms, with about 15 Å or more of each crystal, k-points that span 38 Å or more, a Gaussian smearing of 0.1 eV and no search for lower electronic states. Each crystal's potential comes from a bulk run of its own. The plane waves fade out smoothly around 510 eV in r²SCAN, 480 eV in PBEsol and 570 eV in LAK. The conductance per area, G, is averaged over the electrons' energies at 300 K, with the atoms at rest, and is summed over 503 inequivalent k-points in r²SCAN, which the program refined. With G₁ and G₂ the perfect crystals' ballistic conductances, the specific resistance is 1/G − (1/G₁ + 1/G₂)/2, a formula that takes the arriving electrons' directions to be randomised. 1 fΩ m² is 10⁻¹⁵ Ω m². Those sizes and methods are of the cell with 3.26 guests per nm². The clean boundary has the same cutoffs, in its own repeat.", "structure_found_by": "The clean boundary is flat, ordered and at 0 K. 1,774 trials on interatomic potentials, ranked by the learned potential PET-MAD, proposed its forms. r²SCAN relaxed the best in a periodic bicrystal, whose boundaries are about 12 Å apart, and this is the lowest that ended soundly, or the simplest that ties with it. It was then set between two perfect crystals at r²SCAN's lattice, which were held at the offset of that bicrystal's grains, and r²SCAN relaxed the 24 Å between them again, in a slab with about 7 Å or more of each. At 0.82 guests per nm², a learned potential proposed the guest's sites, r²SCAN relaxed 7 of them, and the lowest sound one was taken. Each denser cell starts from that site in a smaller repeat, with no new search, so it needn't be the lowest form at its coverage, and whether it would form wasn't calculated. Every cell was relaxed as a bicrystal with guests at one of its two boundaries, whose grains could part and slide, and then between perfect crystals as the clean one was. The guests are an ordered array, and not a random one. The dilute guest had no moment over 0.1 μB, so no cell has spin.", "tests": "On 15 ordered grain boundaries in 11 conductors, 25 Å of each crystal in the slab changed the resistance by at most 0.5%. Relaxing a region about 10 Å thicker around each of those boundaries changed its resistance by at most 2%. As a second code, SIESTA with TBtrans repeated 200 of our smaller ordered boundaries in PBEsol, on the same structures and by the same formula. Of those, 95 had a guest, and 183 were drawn at random. It gave no result on 2 more. Our DFT code's whole resistance differed from SIESTA's by a median 1.3%, and by at most 20%. In seven null tests, in which the guest was the host's own atom in a shaken supercell, the resistance came within 1.5% of the clean boundary's, and our margin for a real change is twice that. Without the refined run, what the guests add in the main method moved by a median 0.2% of the clean boundary's resistance, and by at most 3%, in 51 cells of 19 cases. A null test at copper's coherent twin was then 3.6% off, so without that run the margin is 7% at a boundary that reflects under a tenth.", "lab_check": "We found no usable measurement of what a known amount of an impurity adds to a boundary's resistance. On elemental metals' clean boundaries this method missed its lab check, as in earlier studies, since real polycrystals resisted up to several times as much.", "the_dilute_site": {"about": "In r²SCAN, PBEsol and RPBE, on r²SCAN's structures, scaled to each method's lattice, at a fixed length and at 0 K. A negative energy favours the boundary over the guest's lowest site in the bulk. In 20 tests, twice the area moved such an energy by about 0.04 eV on average (3 to 6% of the mean size), and by 0.2 eV at most. The lab check above isn't of these energies.", "sort": "an added atom", "distance_from_the_boundary's_plane_A": 2.02, "segregation_energy_eV": {"r²SCAN": -0.21, "PBEsol": -0.2, "RPBE": -0.18}}, "by_coverage": [{"guests_per_nm2": 0.82, "guests'_spacing_along_their_rows_and_between_those_A": [10.7, 11.3], "doubts": ["Some of these results are doubtful; see the notes after them."], "results": {"r²SCAN": {"specific_resistance_fOhm_m2": 0.414, "conductance_per_fOhm_m2": 1.197, "perfect_crystal's_ballistic_conductance_per_fOhm_m2": 2.37, "percent_of_channels_reflected": 49.6, "program's_estimate_of_the_k_sum's_error_in_the_conductance_percent": 0.8}, "PBEsol": {"specific_resistance_fOhm_m2": 0.424, "conductance_per_fOhm_m2": 1.179, "perfect_crystal's_ballistic_conductance_per_fOhm_m2": 2.36, "percent_of_channels_reflected": 49.9, "program's_estimate_of_the_k_sum's_error_in_the_conductance_percent": 0.9}, "LAK": {"specific_resistance_fOhm_m2": 0.405, "conductance_per_fOhm_m2": 1.215, "perfect_crystal's_ballistic_conductance_per_fOhm_m2": 2.39, "percent_of_channels_reflected": 49.2, "program's_estimate_of_the_k_sum's_error_in_the_conductance_percent": 0.9}}, "clean_boundary's_specific_resistance_fOhm_m2": {"r²SCAN": 0.41, "PBEsol": 0.419, "LAK": 0.399}, "added_resistance_fOhm_m2": {"r²SCAN": 0.005, "PBEsol": 0.005, "LAK": 0.006}, "added_as_percent_of_the_clean": {"r²SCAN": 1, "PBEsol": 1, "LAK": 1}, "agreement": "The change is within our margin of 3% in every method.", "in_r²SCAN": {"guest's_neighbours_within_1.25_times_its_shortest_bonds_A": {"Rh": [1.82, 1.82, 1.99, 2.03, 2.18, 2.18]}, "widening_over_the_clean_boundary_A": 0.01, "grains'_slide_from_the_start_A": 0.01, "largest_change_in_a_distance_under_3.5_A_from_the_start_A": 0.01, "guest's_Bader_charge_e": -0.12}, "notes_on_the_results": {"doubts": ["In r²SCAN and PBEsol and LAK this cell or the clean one lacks the second, refined self-consistent run, so their difference is less sure."]}}, {"guests_per_nm2": 3.26, "guests'_spacing_along_their_rows_and_between_those_A": [2.7, 11.4], "doubts": ["Some of these results are doubtful; see the notes after them."], "results": {"r²SCAN": {"specific_resistance_fOhm_m2": 0.44, "conductance_per_fOhm_m2": 1.159, "perfect_crystal's_ballistic_conductance_per_fOhm_m2": 2.37, "percent_of_channels_reflected": 51.0, "program's_estimate_of_the_k_sum's_error_in_the_conductance_percent": 0.9}, "PBEsol": {"specific_resistance_fOhm_m2": 0.45, "conductance_per_fOhm_m2": 1.143, "perfect_crystal's_ballistic_conductance_per_fOhm_m2": 2.35, "percent_of_channels_reflected": 51.5, "program's_estimate_of_the_k_sum's_error_in_the_conductance_percent": 0.8}, "LAK": {"specific_resistance_fOhm_m2": 0.428, "conductance_per_fOhm_m2": 1.182, "perfect_crystal's_ballistic_conductance_per_fOhm_m2": 2.39, "percent_of_channels_reflected": 50.5, "program's_estimate_of_the_k_sum's_error_in_the_conductance_percent": 0.8}}, "clean_boundary's_specific_resistance_fOhm_m2": {"r²SCAN": 0.41, "PBEsol": 0.419, "LAK": 0.399}, "added_resistance_fOhm_m2": {"r²SCAN": 0.031, "PBEsol": 0.032, "LAK": 0.028}, "added_as_percent_of_the_clean": {"r²SCAN": 7, "PBEsol": 8, "LAK": 7}, "agreement": "All 3 methods with a value have it raise the resistance, by 7% to 8%.", "in_r²SCAN": {"guest's_neighbours_within_1.25_times_its_shortest_bonds_A": {"Rh": [1.79, 1.81, 1.81]}, "widening_over_the_clean_boundary_A": 0.06, "grains'_slide_from_the_start_A": 0.03, "largest_change_in_a_distance_under_3.5_A_from_the_start_A": 0.07, "guest's_Bader_charge_e": -0.12}, "notes_on_the_results": {"doubts": ["In r²SCAN and PBEsol and LAK this cell or the clean one lacks the second, refined self-consistent run, so their difference is less sure.", "An atom moved by 1.3 Å in the last relaxation, so this form differs from the bicrystal's."]}}], "the_boundary": {"about": "In r²SCAN, for the clean boundary in the periodic bicrystal. A bond joins atoms within 3.24 Å. An atom is disturbed if its neighbours lie, as a root mean square, over a tenth of the shortest bond from their places in either grain.", "lattice_constants_A": [3.801, 3.801, 3.801], "energy_J_m2": 1.258, "excess_volume_A3_per_A2": 0.16, "repeat's_area_A2": 30.6, "the_boundary's_plane_is": "a glide plane", "disturbed_atoms_per_nm2": 45.7, "net_bonds_missing_per_nm2": 6.5, "shortest_distances_A": {"bicrystal": {"Rh–Rh": 2.57}, "bulk": {"Rh–Rh": 2.69}}}, "structure_at_3.26_guests_per_nm2": {"guest's_place_among_the_atoms_between_counted_from_0": 23, "repeat_in_the_plane_A": [[2.6874, 0.0, 0.0], [0.0, 11.4019, 0.0]], "lower_crystal": {"fills_the_heights_below_A": 0.077, "vectors_A": [[-2.6874, 0.0, 0.0], [0.0, -11.4019, 0.0], [1.3437, -4.4341, 0.4479]], "atoms_A": [["Rh", 2.016, 2.845, 6.124]]}, "atoms_between_A": [["Rh", 0.672, 3.476, 0.297], ["Rh", 2.016, 10.445, 0.757], ["Rh", 0.672, 6.009, 1.186], ["Rh", 2.016, 1.576, 1.645], ["Rh", 0.672, 8.545, 2.093], ["Rh", 2.016, 4.104, 2.526], ["Rh", 0.672, 11.086, 3.003], ["Rh", 2.016, 6.637, 3.415], ["Rh", 0.672, 2.211, 3.888], ["Rh", 2.016, 9.181, 4.329], ["Rh", 0.672, 4.729, 4.757], ["Rh", 2.016, 0.323, 5.251], ["Rh", 0.672, 7.266, 5.636], ["Rh", 2.016, 2.822, 6.144], ["Rh", 0.672, 9.833, 6.566], ["Rh", 2.016, 5.338, 6.972], ["Rh", 0.672, 0.928, 7.527], ["Rh", 2.016, 7.925, 7.831], ["Rh", 0.672, 3.43, 8.391], ["Rh", 2.016, 10.433, 8.844], ["Rh", 0.672, 6.037, 9.102], ["Rh", 0.672, 8.46, 10.045], ["Rh", 2.016, 1.534, 9.88], ["H", 0.672, 1.692, 11.088], ["Rh", 2.016, 4.312, 10.526], ["Rh", 0.672, 10.748, 11.187], ["Rh", 0.672, 6.402, 11.64], ["Rh", 0.672, 2.99, 12.323], ["Rh", 2.016, 8.551, 12.365], ["Rh", 2.016, 0.767, 12.922], ["Rh", 2.016, 5.187, 13.471], ["Rh", 0.672, 10.072, 13.997], ["Rh", 0.672, 7.336, 14.596], ["Rh", 2.016, 2.842, 14.576], ["Rh", 2.016, 0.398, 15.455], ["Rh", 0.673, 4.812, 15.754], ["Rh", 2.016, 9.188, 16.139], ["Rh", 0.673, 2.278, 16.76], ["Rh", 2.016, 6.71, 17.006], ["Rh", 0.673, 11.096, 17.585], ["Rh", 2.016, 4.192, 18.017], ["Rh", 0.673, 8.586, 18.404], ["Rh", 2.016, 1.612, 18.941], ["Rh", 0.673, 6.086, 19.301], ["Rh", 2.016, 10.48, 19.803], ["Rh", 0.673, 3.529, 20.241], ["Rh", 2.016, 7.963, 20.664], ["Rh", 0.673, 0.979, 21.155], ["Rh", 2.016, 5.433, 21.555], ["Rh", 0.673, 9.848, 22.035], ["Rh", 2.016, 2.886, 22.472], ["Rh", 0.673, 7.32, 22.911], ["Rh", 2.017, 0.347, 23.379], ["Rh", 0.673, 4.784, 23.802], ["Rh", 2.017, 9.213, 24.263]], "upper_crystal": {"fills_the_heights_above_A": 24.483, "vectors_A": [[2.6874, 0.0, 0.0], [0.0, 11.4019, 0.0], [-1.3437, 4.4341, 0.4479]], "atoms_A": [["Rh", 0.673, 8.579, 18.437]]}}, "run_times": ["r²SCAN relaxation between two leads, in our DFT code (86 atoms): 10 s on one H200.", "r²SCAN relaxation of a bicrystal and its third vector, in our DFT code, 2 runs (216 to 217 atoms): 192 to 771 s each on 32 vCPUs (Intel Xeon).", "r²SCAN relaxation between two leads, in our DFT code, in which at least one calculation stopped for want of memory: 1,098 s on 32 vCPUs (AMD EPYC 9755).", "r²SCAN relaxation between two leads, in our DFT code (345 atoms): 74 s on one H100.", "r²SCAN transmission in our DFT code (481 atoms): 2,607 s on one H100.", "PBEsol transmission in our DFT code (481 atoms): 1,273 s on one H100.", "LAK transmission in our DFT code (481 atoms): 3,369 s on one H100.", "r²SCAN transmission in our DFT code, 2 runs (120 to 121 atoms): 936 to 2,606 s each on 32 vCPUs (AMD EPYC 9755).", "PBEsol transmission in our DFT code, 2 runs (120 to 121 atoms): 787 to 1,452 s each on 32 vCPUs (AMD EPYC, Intel Xeon).", "LAK transmission in our DFT code, 2 runs (120 to 121 atoms): 1,144 to 1,811 s each on 32 vCPUs (AMD EPYC 9755, Intel Xeon).", "r²SCAN relaxation of a bicrystal and its third vector, in our DFT code, 2 runs (54 to 55 atoms): 72 to 166 s each on 16 vCPUs (AMD EPYC 9755, Intel Xeon).", "r²SCAN relaxation between two leads, in our DFT code (87 atoms): 1,345 s on 32 vCPUs (AMD EPYC 9755)."]}